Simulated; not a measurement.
{"formula": "Ca3Ga3Si2", "space_group": "Cmcm", "property": "relaxed structure and formation energy", "method": {"name": "r²SCAN", "program": "dft", "known_error": "On alloys and other crystals with few anions or none in our tests, it missed measured formation enthalpies by 0.05 eV per atom and volumes by 1.5% on average. Its competing phases and elements may have used any of our builds. Put on one zero, their energies agreed within 0.13 meV per atom in nine of ten, but about one magnetic run in fifty ended in another state."}, "notes": ["A learned potential took the relaxation's first steps, and DFT finished it. No distortion of lower symmetry was looked for, except any that an order of spins or orbitals brings, so the crystal may be unstable against one.", "The hull is built from a list of measured and predicted phases of these elements, in the same method. Most of those were relaxed by a learned potential and then loosely by DFT, which in a few left the potential's cell as it was.", "The states at the Fermi level are averaged over about 0.1 eV.", "A label such as Ca1 counts that element's sites, in the structure's order.", "The formation energy is relative to fcc Ca, α-Ga and diamond Si.", "Our list of phases has no other structure of this formula, so none was compared."], "values": {"formation_energy_eV_per_atom": -0.546, "energy_above_hull_meV_per_atom": 39, "cohesive_energy_eV_per_atom": 3.56, "band_gap_eV": 0.0, "states_at_fermi_level_per_eV_per_atom": 0.31, "unenhanced_sommerfeld_coefficient_mJ_per_K2_per_mol_of_atoms": 0.74, "density_g_per_cm3": 3.53, "volume_Å3_per_atom": 22.65, "magnetic_order": "none", "dimensions_of_bonding": 3, "is_polar": false, "nearest_neighbours_Å": {"Ga–Ga": 2.37, "Ga–Si": 2.41, "Ca–Ga": 3.05, "Ca–Si": 3.08}, "neighbours": {"Ca1": "5 Ga (2 at 3.05, 1 at 3.11 and 2 at 3.28 Å), 4 Si at 3.08 Å and 6 Ca (4 at 3.94 and 2 at 4.06 Å)", "Ca2": "4 Si (2 at 3.10, 1 at 3.34 and 1 at 3.40 Å), 7 Ga (1 at 3.22, 2 at 3.24 and 4 at 3.29 Å) and 4 Ca (2 at 3.94 and 2 at 4.06 Å)", "Ga1": "2 Si at 2.55 Å (107° apart) and 7 Ca (1 at 3.11, 2 at 3.28 and 4 at 3.29 Å)", "Ga2": "1 Ga at 2.37 Å, 2 Si at 2.41 Å and 6 Ca at 3.05 to 3.29 Å", "Si": "3 Ga (2 at 2.41 and 1 at 2.55 Å) and 6 Ca at 3.08 to 3.40 Å"}, "lowest_mixture_of_other_formulas": [{"formula": "Ca3Ga4Si2", "space_group": "C2/m", "share_of_atoms": 0.562, "formation_energy_eV_per_atom": -0.568, "structure_is_from": "Alexandria"}, {"formula": "Ca3Ga2Si2", "space_group": "Immm", "share_of_atoms": 0.438, "formation_energy_eV_per_atom": -0.607, "structure_is_by_analogy": true}], "energy_above_that_mixture_meV_per_atom": 39}, "structure": {"cell": {"a": 4.055, "b": 11.381, "c": 15.704}, "sites": [["Ca", "4c", 0, 0.0502, 0.25], ["Ca", "8f", 0, 0.3476, 0.093], ["Ga", "4c", 0, 0.7771, 0.25], ["Ga", "8f", 0, 0.0697, 0.0562], ["Si", "8f", 0, 0.3557, 0.6192]], "relaxed_in": "r²SCAN", "before_relaxation": {"source": "a calculated one from the Alexandria database", "space_group": "Cmcm", "cell": {"a": 4.069, "b": 11.433, "c": 15.843}, "sites": [["Ca", "4c", 0, 0.0542, 0.25], ["Ca", "8f", 0, 0.3492, 0.0918], ["Ga", "4c", 0, 0.7829, 0.25], ["Ga", "8f", 0, 0.0702, 0.0569], ["Si", "8f", 0, 0.3525, 0.6194]]}}, "notes_on_the_results": {"notes": ["The relaxed crystal is itself among the listed phases, one from Alexandria.", "No moments survive from a start with parallel spins."]}, "run_times": {"relaxation_and_ground_state": ["The learned potential PET-MAD, first guess at the structure, which DFT may not use (16 atoms): 10 s on 4 vCPUs (AMD EPYC).", "r²SCAN single point, 2 runs (16 atoms): 16 s (108 k-points, light settings) and 20 s (24 k-points, spin-polarised) on 4 vCPUs (AMD EPYC).", "r²SCAN single point, 2 runs (16 atoms): 12 s (288 k-points) and 12 s (108 k-points, spin-polarised, light settings) on 16 vCPUs (AMD EPYC).", "r²SCAN relaxation, 2 runs (16 atoms, 6 steps): 16 s (120 k-points) and 28 s (288 k-points) on 16 vCPUs (AMD EPYC).", "r²SCAN single point with band energies (16 atoms, 180 k-points, bands at 130 k-points): 24 s on 16 vCPUs (AMD EPYC).", "Together these used 28 vCPU-minutes."]}}